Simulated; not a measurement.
{"formula": "Ca3BiN", "space_group": "Pm-3m", "property": "orbital make-up of the electronic states", "method": {"name": "r²SCAN, with Löwdin's projections of the states", "program": "our DFT code", "known_error": "In our tests on 61 crystals, our DFT code and VASP agreed within 0.05 eV on a centre and 1 point on a share nine times in ten, but another choice of orbitals often changes a share by 10 to 60% of itself, and typically moves a centre by 0.1 eV, or by 0.3 for an early metal's d and 0.7 for a metal's p."}, "notes": ["Our DFT code projects the states on free atoms' orbitals, made orthogonal by Löwdin's method, and our own script averages over energy, so counts and shares are approximate.", "A shell's centre is the mean energy of the middle 80% of its filled states, over all its element's atoms, and its marks are the means around their 10% and 90% points. Its count includes its share of the bonds, so a formally empty shell has one too.", "What a shell has below the lowest energy that is counted, as in the 2s bands of N, O and F, is left out, so its count can be short.", "Energies are from the valence-band top, and states are counted down to −12 eV, or −17 for Bi 6s. A shell may have gaps between its marks, so its centre is a mean and needn't be a level. Weight in a distant band can pull a mark far out, and the centre too.", "The shares of the highest filled and the lowest empty state are means over any states that are degenerate with them. Those within 0.3 eV can differ, since a flatter band nearby can outweigh that state.", "The rest of the states lies in shells that aren't named, such as most elements' outer s, or in no orbital, as between the atoms. Most metals' empty p shells aren't projected on, so their neighbours' counts and shares take in part of that weight.", "The empty d shell of Ca is projected on for the shares, and not for the counts.", "The d shell of Ca is wide enough to take in part of the neighbours' states, so its weight in the filled states can be too high.", "These states are calculated without spin–orbit coupling, which would split Bi 6p, and could mix or swap the make-up of the band edges.", "The remaining notes are on the crystal's structure and ground state.", "The ground state's two gaps alone don't show whether spin–orbit coupling has inverted the bands.", "Without spin–orbit coupling, the gap in r²SCAN of a compound of Pb, Bi or Po can be far wider than the real one, as it is in PbTe and Bi₂Te₃.", "With spin–orbit coupling a gap in r²SCAN is usually too narrow, unless the bands are inverted, so it needn't be nearer the real one than the gap without."], "values": {"filled_shells": {"Bi 6s": {"electrons_per_atom": 1.8, "centre_eV": -10.52, "lower_mark_eV": -10.7, "upper_mark_eV": -10.3}, "Bi 6p": {"electrons_per_atom": 4.9, "centre_eV": -2.0, "lower_mark_eV": -3.1, "upper_mark_eV": -1.2}, "N 2p": {"electrons_per_atom": 4.9, "centre_eV": -1.66, "lower_mark_eV": -2.8, "upper_mark_eV": -1.0}}, "shares_within_0.3_eV_of_the_valence_band_top_percent": {"N 2p": 48, "Bi 6p": 39, "Ca 3d": 10, "the rest": 3}, "shares_within_0.3_eV_of_the_conduction_band_bottom_percent": {"Ca 3d": 81, "Bi 6p": 2, "Bi 6s": 1, "the rest": 16}, "shares_of_the_highest_filled_state_percent": {"N 2p": 49, "Bi 6p": 48, "the rest": 2}, "shares_of_the_lowest_empty_state_percent": {"Ca 3d": 84, "the rest": 16}}, "structure": {"cell": {"a": 4.885}, "sites": [["Ca", "3c", 0, 0.5, 0.5], ["Bi", "1a", 0, 0, 0], ["N", "1b", 0.5, 0.5, 0.5]], "relaxed_in": "r²SCAN", "starting_structure": "a measured one from the Crystallography Open Database"}, "ground_state": {"method": "r²SCAN", "program": "our DFT code", "energy_above_hull_meV_per_atom": 0, "magnetic_order": "none"}, "run_times": {"this_property": ["Our DFT code, r²SCAN single point with density of states, 2 runs (5 atoms, 6×6×6 k-mesh, 12×12×12 k-mesh for the density of states): 7 s each on 4 vCPUs (AMD EPYC).", "Of these, the runs added for the analysis of the shells used 28 vCPU-seconds.", "Of these, the runs added for the analysis of the band edges used 28 vCPU-seconds."]}}